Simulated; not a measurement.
{"step": "Ni(CH2CHCH2)(CH2CHCH)* → Ni(CH2CHCH2)* + CH2CHCH*", "face": "NiSi(010)", "about": "Part of a network of reactions for the thermal atomic layer deposition of NiSi on itself. The slab was cut from the crystal at rev-vdW-DF2's lattice (a = 5.156, b = 3.364, c = 5.600 Å), and is 6.7 Å thick, with its lowest 40% of atoms held and Ni and Si outermost. In rev-vdW-DF2 its surface energy is 16% above that of the lowest face that was tried, (111), at chemical potentials midway between those of the film's equilibria with its two neighbouring solids. In rev-vdW-DF2's tests of this slab with Cl, CO and an adatom, a finer k-mesh than the energies' moved an energy of adsorption by up to 0.01 eV (0.9%), a wider cell (where the site was the same) by 0.05 eV (3.9%), and more held layers by 0.03 eV (2.3%), where the percentages are of those energies' mean size. Large adsorbates in the wide cell also shift the top atoms sideways, by up to 0.5 Å, which those tests don't cover. ", "method": "Plane-wave PAW DFT in our DFT code. rev-vdW-DF2 made the structures and vibrations, from starts that learned potentials proposed, and r²SCAN+rVV10, optB88-vdW and RPBE are single points on those structures. optB88-vdW is close kin to rev-vdW-DF2, so their agreement shows little, and RPBE has no dispersion, so it binds large fragments too weakly. A star marks what is adsorbed. Each fragment is alone in its cell on a clean face, where a film that grows is crowded and rough. Energies are electronic, with no zero-point energy unless they say so. The slab is Ni40Si40, with its lowest 32 atoms held, in a cell of 1.16 nm² by 25 Å, with a dipole correction. Its k-mesh is 2×2 shifted for structures and 3×3 shifted for energies, which are extrapolated from a Gaussian smearing of 0.2 eV. Each energy had a search for lower electronic states. rev-vdW-DF2's also tested for a magnet, and the other methods have spin only where it found one. Wavenumbers are with the slab held still, so by the reduced mass the stretch of a bond to one of its atoms is too low, by up to about half where that atom is much the lighter. Reactants and products are each at their lowest found, and apart, from runs that aren't among those timed here. Atoms count as bonded within 1.22 times the sum of their covalent radii plus 0.1 Å, and hollows of different stacking aren't told apart.", "search": "The learned potential PET-MAD began 32 scans, and refined the lowest, which it also tried at 24 other places. Another learned potential climbed from 32 copies of the lowest tops. DFT tried 3 of the lowest paths, and a lower one may exist. Moves between sites and conformers are taken to be faster than the step. One calculator jumped between all these structures, which is the likely cause of any warning on its trajectory's energy.", "known_errors": ["Against 15 barriers of small molecules on Ru, Rh, Ir and NiAl, derived from measurements (three are those of functionals that match molecular beams, one of them RPBE), the mean absolute error was 0.41 eV (46% of the mean size) in rev-vdW-DF2, 0.50 (55%) in r²SCAN+rVV10, 0.35 (39%) in optB88-vdW and 0.16 (18%) in RPBE. On average rev-vdW-DF2 put the 7 from the gas 0.56 eV (77%) too low, the 5 splittings on the surface 0.29 eV (31%) too low and the 3 recombinations 0.28 eV (22%) too high. In rev-vdW-DF2, 29 differences between them of over 0.2 eV (0.87 on average) were 58% off, and 86% had the right sign. So rev-vdW-DF2 missed our pass mark (0.2 eV and 25%, with differences under 50% off and 85% right in sign). RPBE met it. Trends between faces are barely tested. No measured case had a halogen, a precursor or a large ligand, or was on Mo or a silicide.", "In all 26 whole reactions that were checked against tabulated enthalpies (of metal halides, carbonyls and RuO₄), all four methods put the way from the gaseous precursor to the film too far uphill, by a mean 1.6 to 1.9 eV a molecule (47% to 57% of the mean size). Their spread doesn't show this error, and how it's shared among the steps is unknown.", "A random 162 steps were searched again on PET-MAD alone, about three times as hard and from another seed. In rev-vdW-DF2 its top was over 0.1 eV lower (about 14% of a typical barrier) in 24, and that much higher in 11. Only 10 of the lower ones were converged saddles that lead to the products, and those were at most 0.5 eV lower.", "As a test of the program alone, VASP made r²SCAN+rVV10 single points on the same structures for 1099 steps of smaller fragments without spin. Its barriers differed from our DFT code's by a mean 0.004 eV (0.6% of their mean size), and by at most 0.03."], "outcome": "The top is a saddle that was converged on DFT's forces, with a negative curvature along its mode. DFT relaxations from its two sides gave the structures before and after it. Those could stop at 0.05 eV/Å, so either may be a shelf and no true minimum.", "top_above_the_reactants_eV": {"rev-vdW-DF2": 0.6, "r²SCAN+rVV10": 0.67, "optB88-vdW": 0.65, "RPBE": 0.58, "range": "0.09 eV, 14% of their mean size (0.07 eV without RPBE)"}, "reaction_energy_eV": {"rev-vdW-DF2": -0.98, "r²SCAN+rVV10": -1.19, "optB88-vdW": -0.84, "RPBE": -0.94, "range": "0.35 eV, 35% of their mean size (0.35 eV without RPBE)", "signs": "agree"}, "rates": {"about": "By transition-state theory, at kT/h over the highest in free energy of the top and the two sides, with no tunnelling, diffusion or count of equivalent paths. Where two fragments meet, a constant is per site, and is to be multiplied by both coverages. The adsorbate's atoms vibrate harmonically on a rigid slab, with imaginary modes and those under 50 cm⁻¹ raised to that, which understates the entropy of what is loosely bound.", "°C": [200, 300, 400], "forward": {"rev-vdW-DF2_zero_point_change_to_the_top_eV": -0.02, "rev-vdW-DF2_prefactor_over_the_top_at_300_°C_per_s": "8.0e+12", "log10_rate_constant_per_s": {"rev-vdW-DF2": [6.8, 7.9, 8.6], "r²SCAN+rVV10": [6.0, 7.2, 8.1], "optB88-vdW": [6.2, 7.4, 8.3], "RPBE": [6.9, 8.0, 8.7], "range": [0.9, 0.8, 0.6], "range_without_RPBE": [0.8, 0.7, 0.5]}}, "backward": {"rev-vdW-DF2_zero_point_change_to_the_top_eV": -0.02, "rev-vdW-DF2_prefactor_over_the_top_at_300_°C_per_s": "6.9e+13", "log10_rate_constant_per_s": {"rev-vdW-DF2": [-2.8, 0.2, 2.3], "r²SCAN+rVV10": [-5.8, -2.3, 0.1], "optB88-vdW": [-1.9, 0.9, 2.9], "RPBE": [-2.2, 0.6, 2.7], "range": [3.9, 3.2, 2.8], "range_without_RPBE": [3.9, 3.2, 2.8]}}}, "in_rev-vdW-DF2": {"apart": {"Ni(CH2CHCH2)(CH2CHCH)*": "Ni to 2 Ni and 1 Si; C to 1 Si (×3)", "Ni(CH2CHCH2)*": "Ni to 3 Ni and 3 Si; C to 1 Si", "CH2CHCH*": "C to 1 Ni and 1 Si; C to 1 Si (×2)"}, "along_the_path": {"before": {"eV_against_the_top_on_the_structures_mesh": -0.18, "parting_Ni1–C10_Å": 1.95, "bonded": "Ni to 2 Ni and 2 Si; C to 1 Si (×2); C to 1 Ni"}, "top": {"eV_against_the_top_on_the_structures_mesh": 0.0, "parting_Ni1–C10_Å": 2.31, "bonded": "Ni to 2 Ni and 3 Si; C to 1 Si (×2); C to 1 Ni"}, "after": {"eV_against_the_top_on_the_structures_mesh": -0.8, "parting_Ni1–C10_Å": 3.95, "bonded": "Ni to 4 Ni and 3 Si; C to 1 Si (×3); C to 1 Ni"}}, "at_the_top": {"bonds_to_the_slab_Å": {"Ni1–Si(s)": [2.27, 2.33, 2.74], "Ni1–Ni(s)": [2.47, 2.6], "C7–Si(s)": [1.96], "C10–Ni(s)": [1.98], "C14–Si(s)": [1.91]}, "own_bonds_Å": {"Ni1–C2": 2.1, "C2–C5": 1.39, "C5–C7": 1.48, "Ni1–C10": 2.31, "C10–C12": 1.36, "C12–C14": 1.5}, "bader_charge_e": -1.41, "bader_charges_e": {"Ni1": 0.08, "C2": -0.11, "C5": -0.09, "C7": -0.57, "C10": -0.3, "C12": -0.04, "C14": -0.65}, "work_function_eV": {"clean": 5.01, "with_it": 4.22}, "d_band_centre_of_the_bonded_atoms_when_clean_eV": -1.77, "largest_move_of_a_slab_atom_Å": 0.3, "wavenumbers_cm-1": "68i 87 98 121 134 142 154 171 198 224 287 355 381 404 490 527 584 676 706 726 732 870 911 918 937 944 1007 1059 1060 1088 1179 1198 1231 1252 1355 1362 1402 1477 1494 2898 2934 2947 2960 2967 3000 3011 3030 3129", "structure_Å": "Ni1 0.00 0.00 0.87; C2 0.52 -0.58 2.82; H3 1.20 0.23 3.13; H4 -0.42 -0.65 3.36; C5 1.05 -1.70 2.20; H6 2.13 -1.72 1.99; C7 0.35 -2.98 1.97; H8 -0.58 -3.05 2.55; H9 1.00 -3.84 2.20; C10 -1.93 0.69 1.93; H11 -1.37 1.39 2.57; C12 -3.07 0.20 2.49; H13 -3.32 0.59 3.49; C14 -4.08 -0.71 1.88; H15 -3.95 -1.76 2.20; H16 -5.10 -0.41 2.17; Si(s) -0.98 0.21 -1.68; Si(s) 1.99 -0.51 -0.10; Si(s) 0.03 2.20 0.11; Ni(s) -2.16 1.16 0.02; Ni(s) -1.69 -1.39 -0.27; Si(s) -0.25 -3.09 0.10; Si(s) -3.80 -0.57 0.00"}}, "run_times": ["a search for a fragment's poses with the learned potential PET-MAD (96 atoms): 1,048 s on 16 vCPUs (AMD EPYC).", "a search for a step's saddles with the learned potential PET-MAD (96 atoms): 858 s on 16 vCPUs (AMD EPYC).", "rev-vdW-DF2 search for a saddle and its ends in our DFT code, with the learned potential PET-MAD choosing the steps, 2 runs (96 atoms): 892 to 1,744 s each on 16 vCPUs (Intel Xeon).", "rev-vdW-DF2 relaxation of a slab in our DFT code (80 atoms): 40 s on 16 vCPUs (Intel Xeon).", "rev-vdW-DF2 single point on a slab in our DFT code, with a search for lower electronic states, 3 runs (80 to 96 atoms): 38 to 545 s each on 16 vCPUs (AMD EPYC, Intel Xeon).", "r²SCAN+rVV10 single point on a slab in our DFT code, with a search for lower electronic states, 2 runs (80 to 96 atoms): 298 to 477 s each on 16 vCPUs (Intel Xeon).", "optB88-vdW single point on a slab in our DFT code, with a search for lower electronic states, 2 runs (80 to 96 atoms): 35 to 86 s each on 16 vCPUs (AMD EPYC, Intel Xeon).", "RPBE single point on a slab in our DFT code, with a search for lower electronic states, 2 runs (80 to 96 atoms): 28 to 95 s each on 16 vCPUs (AMD EPYC, Intel Xeon).", "searches for saddles and their ends with a learned potential, and not DFT (96 atoms): 39 s on one shared H100.", "rev-vdW-DF2 force constants of an adsorbate by finite differences in our DFT code, 3 runs (96 atoms): 471 to 793 s each on 16 vCPUs (AMD EPYC, Intel Xeon)."]}